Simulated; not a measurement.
{"formula": "Au", "space_group": "Fm-3m", "property": "the elastic constants, and the bulk, shear and Young's moduli", "method": {"name": "small strains, starting from the crystal as relaxed in revPBE", "program": "our DFT code", "run_in": "revPBE", "as_run": ["Our DFT code strained the relaxed crystal, in revPBE."], "in_general": "The cell is strained slightly along each independent direction, its atoms are relaxed, and the elastic constants are read from the stresses, in the ground state's own method and magnetic order. The moduli are Hill's means for a dense polycrystal at 0 K. They say how a perfect crystal gives at first, and nothing of when it yields or breaks. Our DFT code, VASP or ABINIT gives the forces and stresses, and our own scripts fit the constants to them. Outside our DFT code they also relax the atoms, and they correct VASP's stress for its cutoff."}, "notes": ["Our DFT code strained the relaxed crystal, in revPBE."], "structure": {"cell": {"a": 4.187}, "sites": [["Au", "4a", 0, 0, 0]], "relaxed_in": "revPBE", "starting_structure": "a measured one from the Crystallography Open Database"}, "values": {"bulk_modulus_in_GPa": 126, "shear_modulus_in_GPa": 17, "Young's_modulus_in_GPa": 48}, "notes_on_the_results": {"notes": ["Elastic constants in GPa (atoms relaxed under strains of about 2%): C₁₁ = 140, C₁₂ = 119, C₄₄ = 23.3.", "A polycrystal, by Hill's mean: bulk modulus 126 GPa, shear modulus 16.7 GPa, Young's modulus 47.9 GPa, Poisson's ratio 0.44."]}, "run_times": {"this_calculation": ["Our DFT code, revPBE relaxation in a fixed cell for the elastic constants, 2 runs (1 atom, 28×28×28 k-mesh, 1 step): 9 s each on 4 vCPUs (Intel Xeon)."]}}